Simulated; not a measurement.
{"formula": "KSrBP2O8", "space_group": "Cc", "property": "effective masses", "method": {"name": "r²SCAN without spin–orbit coupling or phonons, as the bare bands' conductivity masses, averaged over each edge's carriers at 300 K", "program": "The DFT code and BoltzTraP2 26.3.1", "known_error": "We have no test on bands as narrow as its holes', whose masses depend strongly on the functional, and whose real carriers often hop as small polarons, while in our tests the electrons' masses of 12 semiconductors were 8% off HSE06's."}, "notes": ["A carrier's mass is the harmonic mean over directions.", "The distance to the next band is the least at one k-point, among the states within 0.1 eV of the edge.", "A density-of-states mass gives the effective density of states at 300 K, and can lie under the conductivity mass where a band isn't parabolic.", "Coordinates of k are in the reciprocal axes of the conventional cell.", "The remaining notes are on the crystal's structure and ground state.", "The gap in r²SCAN is typically 20 to 30% too narrow, by our tests."], "values": {"electron_mass_mₑ": 0.55, "electron_masses_by_direction_mₑ": {"normal to the ab plane": 0.52, "along a": 0.56, "along b": 0.57}, "electron_density_of_states_mass_mₑ": 0.54, "effective_density_of_conduction_states_at_300_K_per_cm3": 1e+19, "conduction_bottom_at": "Γ", "distance_to_the_next_conduction_band_eV": 1.59, "hole_mass_mₑ": 23, "hole_masses_by_direction_mₑ": {"along b": 18, "at 16° from [101]": 19, "at 5° from [10−1]": 45}, "hole_density_of_states_mass_mₑ": 17, "effective_density_of_valence_states_at_300_K_per_cm3": 1.7e+21, "valence_top_at": "zone-boundary point k = (0, 1, 0)", "distance_to_the_next_valence_band_eV": 0.0}, "structure": {"cell": {"a": 9.974, "b": 10.058, "c": 8.453, "beta": 123.05}, "sites": [["K", "4a", 0, 0.0822, 0], ["Sr", "4a", 0.0953, 0.3044, 0.4827], ["B", "4a", 0.4158, 0.1486, 0.223], ["P", "4a", 0.2445, 0.3465, 0.9714], ["P", "4a", 0.3459, 0.0706, 0.4883], ["O", "4a", 0.073, 0.2869, 0.8284], ["O", "4a", 0.1682, 0.0803, 0.4043], ["O", "4a", 0.2384, 0.4892, 0.0195], ["O", "4a", 0.3001, 0.2575, 0.1504], ["O", "4a", 0.344, 0.3228, 0.8887], ["O", "4a", 0.3814, 0.0583, 0.3291], ["O", "4a", 0.4386, 0.182, 0.6247], ["O", "4a", 0.4136, 0.071, 0.0755]], "relaxed_in": "r²SCAN", "starting_structure": "a calculated one from the Materials Project"}, "ground_state": {"method": "r²SCAN", "program": "dft", "energy_above_hull_meV_per_atom": 0, "magnetic_order": "none"}, "run_times": {"this_property": ["r²SCAN single point with band energies, 5 runs (26 atoms, 32 k-points): from 15 s (bands at 46 k-points) to 59 s (bands at 320 k-points) on 16 vCPUs (AMD EPYC), summing to 3.4 min.", "BoltzTraP2, band interpolation and Boltzmann transport (26 atoms, 8 bands, 400 irreducible k-points): 5 s on 4 vCPUs (Intel Xeon).", "Together these used 54 vCPU-minutes."]}}